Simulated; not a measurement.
{"formula": "BaHgNiF6", "space_group": "P-31c", "property": "Bader charges", "method": {"name": "r²SCAN+U (U = 2.4 eV on Ni), with Bader's analysis of the density", "program": "our DFT code", "known_error": "In our tests on over 100 crystals, our DFT code's and VASP's mean charges of an element differed by 0.01 e in the median, and by about 0.3 e at most, in perchlorates, where our DFT code's match a calculation with all the electrons."}, "notes": ["A Bader charge is not an oxidation state: in a salt it's usually smaller, and in an alloy it also counts how the atoms share the space.", "Our own script averages the atoms' charges, and gives any maximum of the density on a bond between two like atoms of a non-metal or metalloid to those atoms.", "The values leave out spin–orbit coupling.", "The remaining notes are on the crystal's structure and ground state.", "In our tests on five chlorides and bromides, the gap in r²SCAN with a U was up to 1.5 eV too narrow. We have tested no fluoride, whose gap may be several eV too narrow.", "r²SCAN+U can choose the wrong magnetic order, or give one to a crystal that really has none."], "caution": "The crystal's structure or ground state is in some doubt; see the notes after the results.", "structure": {"cell": {"a": 5.719, "c": 10.859}, "sites": [["Ba", "2b", 0, 0, 0], ["Hg", "2c", "1/3", "2/3", 0.25], ["Ni", "2d", "2/3", "1/3", 0.25], ["F", "12i", 0.0386, 0.3832, 0.6446]], "relaxed_in": "r²SCAN+U (U = 2.4 eV on Ni)", "starting_structure": "a calculated one from the Alexandria database"}, "values": {"mean_charges_e": {"Ba": 1.76, "Hg": 1.31, "Ni": 1.49, "F": -0.76}, "mean_basin_volumes_Å3": {"Ba": 26.6, "Hg": 19.0, "Ni": 8.7, "F": 16.2}}, "ground_state": {"method": "r²SCAN+U", "program": "our DFT code", "energy_above_hull_meV_per_atom": 55, "magnetic_order": "ferromagnetic", "kind_of_order_is_decided_in_this_method": false}, "notes_on_the_results": {"notes": ["The remaining notes are on the crystal's structure and ground state.", "The magnetic order is undecided, since the lowest states are too close to rank with confidence."]}, "run_times": {"this_property": ["Our DFT code, r²SCAN+U single point with Bader charges (18 atoms, 196 k-points, spin-polarised): 17 s on 16 vCPUs (AMD EPYC)."]}}